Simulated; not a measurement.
{"material": "amorphous Ge₂₈As₁₀Si₁₀Se₅₂", "nominal_atomic_percent": {"As": 10.0, "Ge": 28.0, "Se": 52.0, "Si": 10.0}, "how_its_cells_were_made": "A learned potential (a NEP) cooled 6 melts of about 100 atoms (starting temperature 1200 K) at 0.7 K/ps, under 0.3 GPa, and another, PET-MAD, annealed them. VASP, in r²SCAN+rVV10 without spin, then relaxed each glass's atoms and volume at 0 K. The melts were cooled under a load, which was chosen to bring six trial glasses near their measured densities. So fast a quench leaves more disorder than a real glass has, and the composition may really crystallise or unmix.", "cell": "Number 6 of 6. One cell's values scatter about the glass's.", "atoms_in_the_cell": {"As": 10, "Ge": 28, "Se": 52, "Si": 10}, "structure": {"method": "A learned potential's quench, last relaxed in r²SCAN+rVV10 by our DFT code.", "cubic_cell_side_angstrom": 14.14, "positions_angstrom": {"As": [[9.12, 5.04, 13.7], [3.99, 13.03, 10.31], [8.83, 2.76, 0.63], [1.67, 13.82, 10.37], [8.98, 8.53, 7.7], [6.16, 8.87, 3.58], [6.79, 4.92, 12.78], [6.44, 2.83, 14.13], [6.68, 11.6, 8.86], [0.47, 11.82, 11.06]], "Ge": [[3.24, 3.8, 3.15], [5.17, 3.4, 8.64], [13.84, 3.05, 1.68], [1.98, 3.77, 9.55], [1.42, 1.16, 12.5], [5.45, 4.17, 1.9], [10.04, 13.06, 1.66], [13.76, 11.06, 8.68], [9.47, 1.42, 12.72], [5.03, 11.79, 0.84], [11.8, 1.98, 11.85], [11.37, 10.62, 4.24], [11.45, 0.96, 9.55], [13.1, 1.3, 3.95], [12.28, 9.73, 14.1], [7.68, 12.84, 4.24], [4.12, 0.44, 5.86], [1.17, 7.86, 13.57], [12.13, 7.14, 4.05], [3.16, 8.25, 2.18], [4.79, 10.92, 3.13], [4.34, 13.75, 12.68], [6.1, 6.22, 0.66], [9.49, 8.7, 1.44], [1.01, 4.76, 13.02], [9.91, 5.97, 9.42], [2.38, 3.79, 6.29], [3.33, 6.53, 8.49]], "Se": [[12.97, 0.79, 1.66], [11.91, 11.36, 1.7], [14.08, 6.79, 11.93], [8.0, 10.77, 10.66], [11.62, 10.35, 7.7], [1.29, 6.88, 1.65], [0.53, 8.83, 8.35], [12.97, 4.45, 0.06], [8.35, 6.41, 1.64], [11.15, 10.08, 12.0], [2.5, 10.38, 3.1], [11.79, 14.09, 5.38], [2.82, 2.01, 8.18], [6.07, 9.91, 13.88], [11.62, 7.62, 0.65], [0.48, 10.09, 13.95], [12.08, 6.65, 6.53], [13.01, 3.67, 3.85], [1.07, 0.8, 4.98], [8.14, 11.48, 2.39], [6.21, 13.67, 0.08], [6.9, 4.21, 3.89], [3.84, 4.9, 10.46], [4.57, 5.05, 6.82], [3.36, 7.71, 12.65], [9.96, 8.57, 3.96], [0.79, 12.09, 6.84], [0.33, 3.11, 11.11], [5.42, 12.38, 4.99], [13.57, 9.22, 4.63], [4.4, 7.2, 3.9], [2.01, 2.68, 1.35], [3.42, 10.7, 10.47], [13.09, 13.29, 12.32], [7.65, 1.45, 11.07], [13.59, 1.15, 8.42], [5.75, 7.95, 9.94], [7.67, 4.69, 8.9], [9.94, 2.04, 8.06], [7.27, 7.22, 6.56], [3.78, 1.88, 12.3], [2.91, 12.42, 14.09], [1.0, 5.25, 7.98], [4.4, 1.45, 3.53], [10.51, 12.88, 9.67], [9.02, 12.2, 6.11], [4.13, 9.5, 6.9], [8.19, 0.93, 3.56], [9.42, 13.08, 13.25], [9.12, 7.33, 11.35], [10.35, 4.02, 11.19], [6.26, 1.47, 6.63]], "Si": [[12.97, 8.67, 6.83], [7.96, 8.62, 9.91], [7.77, 10.52, 7.03], [4.69, 8.18, 0.29], [6.43, 2.09, 4.44], [13.81, 14.02, 6.54], [5.0, 9.92, 9.0], [8.8, 2.95, 9.79], [11.11, 12.33, 11.8], [6.21, 9.15, 5.94]]}}, "density": {"method": "The volume that VASP's r²SCAN+rVV10 gave after the learned potential's quench.", "known_error": "It was about 4% under the measured density in 32 chalcogenide glasses and films.", "g_per_cm3": 4.21}, "thermal_conductivity": {"method": "Calculated by the harmonic theory of Allen and Feldman, in r²SCAN+rVV10 without spin, by our plane-wave PAW DFT code. That relaxed the cell's atoms again at its volume, to 0.003 eV/Å, and found its force constants by perturbation theory, at 300 eV and Γ. They were interpolated to 4×4×4 wavevectors, with the long-ranged forces of the Born charges. A mode's diffusivity sums its couplings to the others by the heat flux, and we gave that sum's delta function a Gaussian's standard deviation of 0.45 meV, which is four spacings of the lower half of the modes. The modes have Bose–Einstein statistics, and the structure is frozen at every temperature. Anharmonicity, the long free paths of sound waves, any electrons' heat and a film's interfaces are left out.", "known_error": "It usually reads low, and it failed its check on changes. For about 35 chalcogenide glasses and films at room temperature, it gave a median of about 0.75 of the measured value, and 0.6 to 1.15 for eight in ten. Most bulk selenides read about 0.7, as did Ge₂Sb₂Te₅, the best-measured film, while one laboratory's films and two Te-rich glasses mostly read high. It followed the changes among bulk Ge–Ga–Se glasses, but among like tellurides it did worse than assuming none. Other temperatures are unchecked, and many such glasses soften or crystallise below 600 K.", "at_300_k_w_per_m_k": 0.144, "along_x_y_and_z_at_300_k_w_per_m_k": [0.134, 0.161, 0.138], "by_temperature_w_per_m_k": {"100 K": 0.129, "150 K": 0.138, "200 K": 0.142, "250 K": 0.143, "300 K": 0.144, "400 K": 0.146, "500 K": 0.146, "600 K": 0.146}}, "dielectric_response": {"method": "Perturbation theory in r²SCAN+rVV10 by our DFT code, on one shifted k-point, with the ions' part from the harmonic modes at Γ. One soft mode can dominate that part in a cell.", "known_error": "These weren't checked against measurements, and defect levels in a quenched cell's gap can inflate them. In 99 chalcogenide cells the electronic constant was a median 6% above that of a method in VASP, and the static one 9%.", "electronic_dielectric_constant": 7.96, "static_dielectric_constant": 12.1, "mean_born_charges_e": {"As": 0.28, "Ge": 2.04, "Se": -1.56, "Si": 2.1}}, "run_times": ["r²SCAN+rVV10 relaxation, perturbation theory with a field and Allen–Feldman sums in our DFT code (100 atoms): 926 s on 16 vCPUs (AMD EPYC)."]}